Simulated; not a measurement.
{"defect": "a vacancy of O", "place": "0.3 Å into the orthorhombic HfO₂ from interface 2, orthorhombic HfO₂(100) over amorphous SiO₂", "stack": "orthorhombic HfO₂(100) on amorphous SiO₂", "series": ["the O vacancy in a stack of orthorhombic HfO₂(100) on amorphous SiO₂, by its depth at interface 2, orthorhombic HfO₂(100) over amorphous SiO₂"], "model": "The clean cell has 261 atoms and is 11.3 × 11.3 Å in the plane. It repeats 13 Å of orthorhombic HfO₂ and 13 Å of amorphous SiO₂, with no vacuum. The periodic stack has 13 Å of orthorhombic HfO₂(100), at its own lattice, and 13 Å of amorphous SiO₂, with two abrupt interfaces and no hydrogen. The crystal's longest axis is normal to the interfaces, so it is polarised along them, and not across them. The glass was melted and quenched between the crystal's faces, with springs to keep the crystal whole, on the learned potential NEP89, and then annealed on the learned potential PET-MAD, while a restraint kept the layers from polarising along the normal. This one was chosen from 8 that r²SCAN relaxed, by their energies, gaps, built-in fields and odd coordinations. r²SCAN aged it by keeping whichever of 210 local disturbances lowered it, and relaxed its atoms and its period. It is one model of many possible local structures.", "method": "Plane-wave PAW DFT in our DFT code, with waves that fade out about a cutoff of 510 eV and end at 561, the one k-point (¼, ¼, ¼) and 0.01 eV of Gaussian smearing. The meta-GGA r²SCAN and the screened hybrid HSE06 each relaxed all the atoms, at a fixed lattice. The learned potential PET-MAD, which knows no charge, relaxed 42 starts near this site and proposed 8 forms. Rough neutral single points, and then the relaxed states' orbitals, suggested which charges could be stable with the Fermi level between about -0.4 and 7.1 eV on HSE06's scale below. No charge past ±4 was tried, nor past ±2 in a cell that differs from the clean one only by an O atom or an added H. r²SCAN relaxed the likeliest forms, and some that were built by rule, with the charge +2, +1, 0, −1 or −2. In each charge that it held, it also relaxed any new form among the lowest two that another learned potential found from those forms and 32 or more distortions. That search had two rounds, whose starts and forms are counted together, repeats included. The second had more and other distortions, and handed up to twice as many forms to r²SCAN. HSE06 relaxed the lowest of them and further starts, with the charge +2, +1, 0, −1 or −2. Each charge's lowest state was then solved again, in every functional, with a free spin and a search for lower electronic states. A charge counts only if it stays at the defect. Its periodic images are removed by this study's own solution of Komsa and Pasquarello's model, with a Gaussian charge and a fitted dipole between layers of calculated permittivity, lined up at the far atoms. As a check, HSE06 relaxed each state again in a cell of twice the area, without that search. A layer's band edges are calculated apart, in the same functional on a k-mesh, and lined up by the potential at its inner atoms. They are the bulk material's, and lack a thin layer's confinement, though a monolayer's are those of the lone sheet. A crystal's have r²SCAN's shift from spin–orbit coupling, which nothing else has, and a glass's lie in the tails of its bands. No energy has vibrations or temperature.", "known_errors": "Against 10 measured levels of dangling bonds at Si and SiC under SiO₂, HSE06 was 0.58 eV off on average (28% of the gap). That failed our check, as it did no better between like cases than predicting no change. On Si its +1/0 levels were on average 0.31 eV too low (28%), and its 0/−1 levels 0.13 eV too high (12%). On SiC those of a C adatom over a second-layer C, which may not be the measured centre, were 2.01 eV too high (62%). Against 46 measured levels of main-group defects in bulk crystals, placed in the middle of such stacks' channels, HSE06 gave a value for 43, and was 0.13 eV off on average (7% of the gap). That missed our marks, but beat predicting no change between like cases. Against 24 measured levels of transition metals placed likewise, HSE06 was 0.18 eV off on average (13% of the gap). That passed our check. Against 9 measured levels in insulators, which are less surely assigned, HSE06 gave a value for 7, and was 0.54 eV off on average (8% of the insulator's calculated gap), mostly too low. That missed our marks, but beat predicting no change between like cases. Against 36 measured valence offsets at insulators, HSE06 was 0.73 eV off on average (36% of their size), mostly too low. That missed our marks, but beat predicting no change between like cases. HSE06's isotropic hyperfine couplings were a median of 22% from 9 measured ones. That missed our marks, but beat predicting no change between like cases. This stack's HSE06 barrier for holes from orthorhombic HfO₂ into amorphous SiO₂, as a mean over its interfaces, is 0.52 eV (52%) under the median of 2 laboratories' measurements. A 4×4 k-mesh moved r²SCAN's formation energies of seven defects by up to 0.03 eV (about 1%) in a stack on Si that is 12 Å wide, and a Si vacancy's by 0.18 eV (about 5%) in one of 11 Å. The search for forms had one round unless the method says two, and it can miss a lower one, above all in a glass. After one round, a harder search put some charge over 0.1 eV lower in r²SCAN in 18 of 70 random defects, by 0.55 eV on average (19% of those formation energies) and up to 1.3. After two, a third round did so in 8 of 50 others, by 0.47 eV on average (23% of those formation energies) and up to 1.0. A state with fewer than two unpaired electrons had our DFT code's light search for lower electronic states, and its standard one lowered none of 180 such states. In 139 defects, VASP's r²SCAN levels on the same structures differed by 0.02 eV on average (0.8% of the first layer's HSE06 gap).", "notes": ["In HSE06's charge +2 every held start rebonded, so that the defect left the site at which it was made, or spread into the glass. A level to a charge that stayed includes that rearrangement, which needn't be undone when the carrier returns.", "In r²SCAN charge +1 lies 0.20 eV lower, by its relaxation alone, once the defect has moved to a site nearby, which isn't counted here.", "In a cell of twice the area, charge +2 relaxed to other bonds, which is part of its change there."], "conventions": "Edges, levels and orbitals count from each functional's own valence edge of orthorhombic HfO₂, where that layer comes nearest to the defect. A formation energy has the Fermi level there, and exchanges atoms with O₂ molecules. Atoms keep their numbers in the clean stack. The near atoms' places count from the defect's centre, with z across the layers. Each is at its periodic image nearest that, so a bond may cross the cell's edge. An IAO charge is an atom's charge in our DFT code's intrinsic atomic orbitals. A distortion includes any shift of whole layers against each other, which so small a cell can exaggerate.", "the_site_in_the_clean_stack_in_HSE06": {"atoms": [{"atom": "O223", "bonds_angstrom": ["Si 1.619", "Hf 2.076", "Hf 2.311"], "bond_angles_degrees": [94.1, 119.3, 140.0], "iao_charge": -0.85}], "distances_between_its_neighbours_angstrom": [2.92, 3.48, 3.79]}, "band_edges_eV": {"HSE06": {"orthorhombic HfO₂": {"valence": 0.0, "conduction": 6.03}, "amorphous SiO₂": {"valence": -0.42, "conduction": 7.05}}, "HISS": {"orthorhombic HfO₂": {"valence": 0.0, "conduction": 6.91}, "amorphous SiO₂": {"valence": -0.45, "conduction": 8.09}}, "TASK": {"orthorhombic HfO₂": {"valence": 0.0, "conduction": 5.81}, "amorphous SiO₂": {"valence": -0.4, "conduction": 8.09}}, "r²SCAN": {"orthorhombic HfO₂": {"valence": 0.0, "conduction": 4.89}, "amorphous SiO₂": {"valence": -0.34, "conduction": 6.02}}, "G₀W₀ from HSE06, in the bulk crystal, on HSE06's scale, with no like correction to the defect's levels": {"known_error": "G₀W₀'s edges aren't shown to be better than the hybrids'. It has no vertex terms or vibrations, its gap of Si is 1.41 eV, or 26% over the 1.12 measured at room temperature, and a start from r²SCAN made seven crystals' gaps 6 to 15% narrower.", "orthorhombic HfO₂": {"valence": -0.82, "conduction": 6.08}}}, "lowest held charges as the Fermi level rises through the gap of orthorhombic HfO₂": {"HSE06": ["+2", "0", "−1", "−2"], "HISS": ["+2", "0", "−1", "−2"], "TASK": ["+2", "0", "−1", "−2"], "r²SCAN": ["+2", "0", "−1", "−2"]}, "charge_transition_levels": [{"charges": "+2/+1", "eV": {"HSE06": 5.16, "HISS": 5.82, "TASK": 4.79, "r²SCAN": 4.2}, "against orthorhombic HfO₂": {"in the gap": ["HSE06", "HISS", "TASK", "r²SCAN"]}, "in_HSE06": {"both_charges_can_be_the_lowest": false, "mass_weighted_distortion_angstrom_root_u": 16.1, "note": "The two charges differ in their bonds, so the distortion and any relaxation energy include that rebonding, which may have a barrier.", "from the edges of orthorhombic HfO₂, eV": {"over_valence": 5.16, "under_conduction": 0.88}, "from the edges of amorphous SiO₂, eV": {"over_valence": 5.58, "under_conduction": 1.89}, "at the fixed atoms of charge +1": {"vertical_level_eV": 0.37}, "eV in a cell of twice the area": 5.07}}, {"charges": "+2/0", "eV": {"HSE06": 3.83, "HISS": 4.51, "TASK": 3.39, "r²SCAN": 3.0}, "against orthorhombic HfO₂": {"in the gap": ["HSE06", "HISS", "TASK", "r²SCAN"]}, "in_HSE06": {"both_charges_can_be_the_lowest": true, "mass_weighted_distortion_angstrom_root_u": 14.6, "note": "The two charges differ in their bonds, so the distortion and any relaxation energy include that rebonding, which may have a barrier.", "from the edges of orthorhombic HfO₂, eV": {"over_valence": 3.83, "under_conduction": 2.2}, "from the edges of amorphous SiO₂, eV": {"over_valence": 4.25, "under_conduction": 3.22}, "eV in a cell of twice the area": 3.76}}, {"charges": "+1/0", "eV": {"HSE06": 2.5, "HISS": 3.19, "TASK": 1.99, "r²SCAN": 1.8}, "against orthorhombic HfO₂": {"in the gap": ["HSE06", "HISS", "TASK", "r²SCAN"]}, "in_HSE06": {"both_charges_can_be_the_lowest": false, "mass_weighted_distortion_angstrom_root_u": 10.8, "note": "The two charges differ in their bonds, so the distortion and any relaxation energy include that rebonding, which may have a barrier.", "from the edges of orthorhombic HfO₂, eV": {"over_valence": 2.5, "under_conduction": 3.53}, "from the edges of amorphous SiO₂, eV": {"over_valence": 2.92, "under_conduction": 4.55}, "at the fixed atoms of charge +1": {"vertical_level_eV": 4.38, "relaxation_energy_eV": 1.88}, "at the fixed atoms of charge 0": {"vertical_level_eV": 0.75, "relaxation_energy_eV": 1.75}, "eV in a cell of twice the area": 2.45}}, {"charges": "0/−1", "eV": {"HSE06": 5.2, "HISS": 5.91, "TASK": 4.77, "r²SCAN": 4.34}, "against orthorhombic HfO₂": {"in the gap": ["HSE06", "HISS", "TASK", "r²SCAN"]}, "in_HSE06": {"both_charges_can_be_the_lowest": true, "mass_weighted_distortion_angstrom_root_u": 3.4, "from the edges of orthorhombic HfO₂, eV": {"over_valence": 5.2, "under_conduction": 0.83}, "from the edges of amorphous SiO₂, eV": {"over_valence": 5.62, "under_conduction": 1.85}, "at the fixed atoms of charge 0": {"vertical_level_eV": 6.06}, "at the fixed atoms of charge −1": {"vertical_level_eV": 4.06, "relaxation_energy_eV": 1.14}, "eV in a cell of twice the area": 5.21}}, {"charges": "−1/−2", "eV": {"HSE06": 5.53, "HISS": 6.33, "TASK": 4.93, "r²SCAN": 4.71}, "against orthorhombic HfO₂": {"in the gap": ["HSE06", "HISS", "TASK", "r²SCAN"]}, "in_HSE06": {"both_charges_can_be_the_lowest": true, "mass_weighted_distortion_angstrom_root_u": 5.6, "note": "The two charges differ in their bonds, so the distortion and any relaxation energy include that rebonding, which may have a barrier.", "from the edges of orthorhombic HfO₂, eV": {"over_valence": 5.53, "under_conduction": 0.5}, "from the edges of amorphous SiO₂, eV": {"over_valence": 5.96, "under_conduction": 1.52}, "at the fixed atoms of charge −2": {"vertical_level_eV": 4.31, "relaxation_energy_eV": 1.22}, "eV in a cell of twice the area": 5.49}}], "U = E(q+1) + E(q−1) − 2E(q), in eV, by q": {"0": {"HSE06": 2.7, "HISS": 2.72, "TASK": 2.78, "r²SCAN": 2.54}, "−1": {"HSE06": 0.34, "HISS": 0.42, "TASK": 0.16, "r²SCAN": 0.37}}, "charge_states": [{"charge": "+2", "formation_energy_eV": {"HSE06": -2.07, "HISS": -2.98, "r²SCAN": -0.2}, "in_HSE06": {"net_spin_moment_mu_B": 0, "atoms": [{"atom": "Si174", "bonds_angstrom": {"O258": 1.581, "O227": 1.614, "O261": 1.627, "O124": 1.666}, "bond_angles_degrees": [97.5, 98.3, 110.0, 115.3, 115.6, 118.7], "iao_charge": 1.76, "iao_charge_in_the_clean_stack": 1.76}, {"atom": "Hf6", "bonds_angstrom": {"O113": 2.062, "O200": 2.073, "O96": 2.075, "O104": 2.091, "O124": 2.133, "O249": 2.291, "O227": 2.449}, "iao_charge": 1.6, "iao_charge_in_the_clean_stack": 1.58}, {"atom": "Hf1", "bonds_angstrom": {"O125": 1.967, "O227": 2.057, "O251": 2.075, "O150": 2.095, "O108": 2.158, "O111": 2.227}, "iao_charge": 1.61, "iao_charge_in_the_clean_stack": 1.61}, {"atom": "Hf8", "bonds_angstrom": {"O136": 1.913, "O122": 2.01, "O111": 2.067, "O261": 2.075, "O93": 2.227, "O110": 2.377}, "iao_charge": 1.54, "iao_charge_in_the_clean_stack": 1.55}, {"atom": "O227", "bonds_angstrom": {"Si174": 1.614, "Hf1": 2.057, "Hf6": 2.449}, "bond_angles_degrees": [92.1, 113.7, 142.2], "iao_charge": -0.85, "iao_charge_in_the_clean_stack": -0.86}, {"atom": "Hf9", "bonds_angstrom": {"O123": 2.024, "O230": 2.041, "O248": 2.079, "O112": 2.238, "O139": 2.246, "O102": 2.261, "O188": 2.298}, "iao_charge": 1.64, "iao_charge_in_the_clean_stack": 1.64}, {"atom": "O91", "bonds_angstrom": {"Hf20": 1.961, "Hf13": 1.981}, "bond_angles_degrees": [132.8], "iao_charge": -0.75, "iao_charge_in_the_clean_stack": -0.78}, {"atom": "Hf11", "bonds_angstrom": {"O89": 1.975, "O78": 2.01, "O104": 2.121, "O99": 2.145, "O116": 2.172, "O65": 2.179, "O54": 2.41}, "iao_charge": 1.54, "iao_charge_in_the_clean_stack": 1.55}], "distances_across_the_defect_angstrom": {"Si174–Hf6": 2.98, "Si174–Hf1": 3.48, "Hf6–Hf1": 3.78}, "new_bonds_angstrom": {"Hf5–O95": 2.44, "Hf6–O227": 2.45, "Hf11–O54": 2.41, "O124–Si174": 1.67}, "broken_bonds_angstrom": {"Hf8–O227": 3.6, "Hf9–O91": 2.92, "Hf11–O124": 3.95}, "largest_move_of_a_host_atom_angstrom": {"within 5 Å": 2.08, "beyond": 0.65}, "included_correction_for_periodic_images_eV": 0.05, "near_atoms_angstrom": {"O227": [-0.13, 0.42, -0.16], "Si174": [-1.17, -0.66, -0.76], "Hf6": [1.11, -1.31, 1.05], "O124": [-0.71, -1.97, 0.16], "Hf1": [-0.05, 2.27, 0.74], "O96": [0.38, -0.14, 2.59], "O200": [2.5, -0.79, -0.39], "O258": [-1.16, -0.8, -2.33], "O261": [-2.7, -0.54, -0.22], "O111": [-1.75, 1.5, 1.96], "O125": [1.68, 2.04, 1.65], "O150": [1.43, 2.94, -0.58], "O113": [2.8, -0.84, 2.13], "O249": [1.95, -3.13, -0.06], "Hf8": [-3.5, 0.9, 1.04], "O110": [-2.81, -0.96, 2.35], "Hf2": [-2.69, -2.55, 0.87], "O104": [1.22, -2.91, 2.39], "O251": [-0.66, 3.95, -0.31], "O108": [-0.48, 3.69, 2.3], "O136": [-3.93, 2.43, -0.01], "O89": [-1.19, -1.99, 4.23], "O248": [4.44, -2.3, 0.04], "O99": [-1.9, -4.01, 2.37], "O188": [-4.06, -3.12, -0.64], "Hf11": [-0.27, -3.65, 3.71], "Hf20": [3.07, -2.36, 3.69], "O122": [-5.11, -0.17, 1.58], "O93": [-4.12, 2.35, 2.61], "O112": [-4.26, -3.12, 1.97], "O116": [0.32, -5.28, 2.4], "O65": [1.3, -2.9, 5.02], "Hf13": [-4.74, -1.34, 3.33], "O91": [4.84, -2.28, 2.85], "O123": [3.83, -4.56, 1.62], "O230": [4.66, -4.82, -1.09], "Hf9": [5.48, -4.02, 0.59], "O54": [-2.14, -4.3, 5.09], "O139": [-4.34, -5.57, -0.15], "O78": [0.25, -5.22, 4.86], "O102": [-5.18, -5.42, 2.26]}}, "change of HSE06's formation energy in a cell of twice the area, eV": 0.12, "higher_forms_without_the_electronic_search": {"r²SCAN": [{"eV_higher": 0.21, "net_spin_moment_mu_B": 0, "new_bonds_angstrom": {"Hf6–O125": 2.16, "Hf11–O54": 2.76, "O124–Si174": 1.66}, "broken_bonds_angstrom": {"Hf10–O125": 3.28, "Hf11–O124": 4.07}}]}}, {"charge": "+1", "formation_energy_eV": {"HSE06": 3.08, "HISS": 2.84, "r²SCAN": 4.0}, "in_HSE06": {"net_spin_moment_mu_B": 1, "atoms": [{"atom": "Si174", "bonds_angstrom": {"O258": 1.586, "O227": 1.588, "O261": 1.641}, "bond_angles_degrees": [103.4, 111.9, 118.4], "iao_charge": 1.4, "iao_charge_in_the_clean_stack": 1.76}, {"atom": "Hf6", "bonds_angstrom": {"O124": 2.094, "O96": 2.096, "O113": 2.11, "O125": 2.166, "O200": 2.173, "O104": 2.186, "O249": 2.329}, "iao_charge": 1.49, "iao_charge_in_the_clean_stack": 1.58}, {"atom": "Hf1", "bonds_angstrom": {"O227": 1.988, "O125": 1.992, "O150": 2.053, "O251": 2.09, "O108": 2.135, "O111": 2.182}, "iao_charge": 1.56, "iao_charge_in_the_clean_stack": 1.61}, {"atom": "Hf8", "bonds_angstrom": {"O136": 1.922, "O122": 2.033, "O111": 2.128, "O93": 2.157, "O261": 2.216, "O110": 2.262}, "iao_charge": 1.56, "iao_charge_in_the_clean_stack": 1.55}, {"atom": "O227", "bonds_angstrom": {"Si174": 1.588, "Hf1": 1.988}, "bond_angles_degrees": [129.5], "iao_charge": -0.82, "iao_charge_in_the_clean_stack": -0.86}, {"atom": "Hf10", "bonds_angstrom": {"O216": 2.057, "O203": 2.087, "O150": 2.112, "O143": 2.115, "O114": 2.224, "O95": 2.248, "O109": 2.257}, "iao_charge": 1.63, "iao_charge_in_the_clean_stack": 1.65}, {"atom": "O125", "bonds_angstrom": {"Hf1": 1.992, "Hf15": 2.164, "Hf6": 2.166}, "bond_angles_degrees": [92.3, 126.8, 129.3], "iao_charge": -0.77, "iao_charge_in_the_clean_stack": -0.76}], "distances_across_the_defect_angstrom": {"Si174–Hf1": 3.24, "Si174–Hf6": 3.31, "Hf6–Hf1": 3.76}, "new_bonds_angstrom": {"Hf6–O125": 2.17}, "broken_bonds_angstrom": {"Hf8–O227": 2.95, "Hf10–O125": 3.37}, "largest_move_of_a_host_atom_angstrom": {"within 5 Å": 0.98, "beyond": 0.33}, "hirshfeld_spins": {"Si174": 0.48, "Hf6": 0.17, "O227": 0.1}, "hyperfine_couplings_MHz": [{"atom": "Si174", "isotope": "Si-29", "isotropic": -577.8, "principal_values": [-667.5, -533.2, -532.7]}, {"atom": "O258", "isotope": "O-17", "isotropic": -72.3, "principal_values": [-85.0, -66.4, -65.4]}, {"atom": "Hf6", "isotope": "Hf-177", "isotropic": 66.5, "principal_values": [57.7, 58.8, 82.9]}, {"atom": "O261", "isotope": "O-17", "isotropic": -38.9, "principal_values": [-61.1, -28.1, -27.4]}], "localised_orbitals": [{"eV": 1.02, "spin": "up", "filling": 1.0, "share_on_the_near_atoms": 0.94, "largest_shares": {"Si174": 0.45, "O227": 0.12, "Hf6": 0.1, "O261": 0.08}}, {"eV": 3.9, "spin": "down", "filling": 0.0, "share_on_the_near_atoms": 0.94, "largest_shares": {"Si174": 0.43, "Hf6": 0.15, "O227": 0.09, "O261": 0.07}}], "included_correction_for_periodic_images_eV": 0.02, "near_atoms_angstrom": {"Si174": [-1.22, -0.28, -0.94], "O227": [-1.15, 1.28, -0.67], "O125": [1.16, 0.93, 1.37], "Hf6": [1.13, -1.23, 1.19], "Hf1": [-0.18, 2.27, 0.76], "O200": [2.5, -0.64, -0.38], "O261": [-2.54, -0.76, -0.1], "O258": [-1.26, -0.79, -2.45], "O124": [-0.58, -2.4, 1.47], "O111": [-1.66, 1.4, 2.11], "O96": [0.44, -0.56, 3.06], "O150": [1.52, 3.01, -0.11], "O249": [1.81, -2.95, -0.21], "Hf2": [-2.52, -2.53, 0.99], "Hf8": [-3.46, 0.85, 1.12], "O113": [2.95, -0.85, 2.18], "O110": [-2.9, -0.89, 2.45], "Hf15": [2.11, 0.85, 3.31], "O251": [-0.6, 4.01, -0.33], "O104": [1.67, -2.98, 2.38], "O143": [3.91, 1.76, -0.63], "O108": [-0.41, 3.71, 2.32], "O109": [3.73, 1.57, 2.1], "O136": [-4.02, 2.34, 0.03], "Hf10": [3.44, 3.33, 0.71], "O93": [-4.05, 2.23, 2.67], "O122": [-5.17, -0.14, 1.56], "O203": [2.57, 5.04, -0.11], "O95": [2.67, 4.31, 2.58], "O216": [5.07, 4.14, -0.25], "O114": [5.09, 3.64, 2.17]}}, "change of HSE06's formation energy in a cell of twice the area, eV": 0.04}, {"charge": "0", "formation_energy_eV": {"HSE06": 5.58, "HISS": 6.03, "r²SCAN": 5.8}, "in_HSE06": {"net_spin_moment_mu_B": 0, "atoms": [{"atom": "Si174", "bonds_angstrom": {"O258": 1.623, "O227": 1.667, "O261": 1.707, "Hf6": 2.973}, "bond_angles_degrees": [90.6, 102.8, 107.3, 110.3, 115.2, 124.0], "iao_charge": 1.04, "iao_charge_in_the_clean_stack": 1.76}, {"atom": "Hf6", "bonds_angstrom": {"O96": 2.05, "O124": 2.113, "O113": 2.142, "O200": 2.148, "O104": 2.168, "O249": 2.28, "Si174": 2.973}, "iao_charge": 1.43, "iao_charge_in_the_clean_stack": 1.58}, {"atom": "Hf1", "bonds_angstrom": {"O227": 2.021, "O125": 2.023, "O251": 2.044, "O150": 2.115, "O108": 2.127, "O111": 2.207}, "iao_charge": 1.55, "iao_charge_in_the_clean_stack": 1.61}], "distances_across_the_defect_angstrom": {"Si174–Hf6": 2.97, "Si174–Hf1": 3.09, "Hf6–Hf1": 3.9}, "new_bonds_angstrom": {"Hf6–Si174": 2.97}, "largest_move_of_a_host_atom_angstrom": {"within 5 Å": 0.49, "beyond": 0.11}, "localised_orbitals": [{"eV": 1.4, "spin": "both", "filling": 1.0, "share_on_the_near_atoms": 0.93, "largest_shares": {"Si174": 0.44, "Hf6": 0.14, "O227": 0.11}}, {"eV": 5.81, "spin": "both", "filling": 0.0, "share_on_the_near_atoms": 0.77, "largest_shares": {"Hf6": 0.25, "Hf1": 0.11, "Si174": 0.11, "O125": 0.05}}], "included_correction_for_periodic_images_eV": 0.0, "near_atoms_angstrom": {"Si174": [-1.01, -0.28, -0.73], "O227": [-1.49, 1.29, -0.43], "Hf6": [1.09, -1.34, 1.09], "Hf1": [-0.18, 2.33, 0.71], "O200": [2.5, -0.68, -0.39], "O258": [-1.08, -0.6, -2.32], "O261": [-2.51, -0.87, -0.17], "O96": [0.44, -0.27, 2.72], "O125": [1.59, 1.76, 1.5], "O124": [-0.58, -2.57, 1.48], "O111": [-1.62, 1.46, 2.14], "O150": [1.37, 2.92, -0.6], "O249": [1.82, -3.0, -0.28], "Hf8": [-3.29, 0.83, 0.97], "O113": [2.89, -0.82, 2.13], "Hf2": [-2.52, -2.54, 0.94], "O110": [-2.8, -0.88, 2.41], "O251": [-0.67, 4.02, -0.33], "O104": [1.66, -3.0, 2.36], "O108": [-0.43, 3.72, 2.29]}}, "change of HSE06's formation energy in a cell of twice the area, eV": -0.01, "higher_forms_without_the_electronic_search": {"HSE06": [{"eV_higher": 0.05, "net_spin_moment_mu_B": 0, "new_bonds_angstrom": {"Hf6–O125": 2.23, "Hf6–Si174": 2.94}, "broken_bonds_angstrom": {"Hf10–O125": 3.25}}], "r²SCAN": [{"eV_higher": 0.04, "net_spin_moment_mu_B": 0, "new_bonds_angstrom": {"Hf6–O125": 2.23, "Hf6–Si174": 2.94}, "broken_bonds_angstrom": {"Hf10–O125": 3.24}}]}}, {"charge": "−1", "formation_energy_eV": {"HSE06": 10.78, "HISS": 11.95, "r²SCAN": 10.15}, "in_HSE06": {"net_spin_moment_mu_B": 1, "atoms": [{"atom": "Si174", "bonds_angstrom": {"O258": 1.634, "O227": 1.685, "O261": 1.733, "Hf6": 2.816}, "bond_angles_degrees": [88.2, 102.7, 107.6, 110.1, 116.1, 125.1], "iao_charge": 0.99, "iao_charge_in_the_clean_stack": 1.76}, {"atom": "Hf6", "bonds_angstrom": {"O96": 2.106, "O124": 2.113, "O200": 2.161, "O113": 2.25, "O104": 2.314, "O249": 2.342, "Si174": 2.816}, "iao_charge": 1.24, "iao_charge_in_the_clean_stack": 1.58}, {"atom": "Hf1", "bonds_angstrom": {"O125": 2.033, "O227": 2.049, "O251": 2.085, "O150": 2.13, "O111": 2.208, "O108": 2.22}, "iao_charge": 1.47, "iao_charge_in_the_clean_stack": 1.61}], "distances_across_the_defect_angstrom": {"Si174–Hf6": 2.82, "Si174–Hf1": 3.02, "Hf6–Hf1": 3.65}, "new_bonds_angstrom": {"Hf6–Si174": 2.82}, "largest_move_of_a_host_atom_angstrom": {"within 5 Å": 0.49, "beyond": 0.13}, "hirshfeld_spins": {"Hf6": 0.37, "Hf1": 0.21, "Si174": 0.13}, "hyperfine_couplings_MHz": [{"atom": "Hf1", "isotope": "Hf-177", "isotropic": 143.9, "principal_values": [133.8, 137.4, 160.6]}, {"atom": "Hf6", "isotope": "Hf-177", "isotropic": -5.6, "principal_values": [-23.8, -5.6, 12.6]}, {"atom": "Si174", "isotope": "Si-29", "isotropic": 9.1, "principal_values": [-8.1, 13.5, 22.0]}, {"atom": "O125", "isotope": "O-17", "isotropic": -9.7, "principal_values": [-15.1, -7.1, -7.0]}], "localised_orbitals": [{"eV": 1.38, "spin": "up", "filling": 1.0, "share_on_the_near_atoms": 0.91, "largest_shares": {"Si174": 0.4, "Hf6": 0.14, "O227": 0.12, "O261": 0.07}}, {"eV": 1.7, "spin": "down", "filling": 1.0, "share_on_the_near_atoms": 0.92, "largest_shares": {"Si174": 0.44, "Hf6": 0.15, "O227": 0.12, "O261": 0.07}}, {"eV": 4.57, "spin": "up", "filling": 1.0, "share_on_the_near_atoms": 0.91, "largest_shares": {"Hf6": 0.31, "Hf1": 0.16, "Si174": 0.15, "O96": 0.05}}, {"eV": 6.22, "spin": "down", "filling": 0.0, "share_on_the_near_atoms": 0.67, "largest_shares": {"Hf6": 0.19, "Hf1": 0.12, "Si174": 0.11, "O96": 0.03}}, {"eV": 6.38, "spin": "up", "filling": 0.0, "share_on_the_near_atoms": 0.48, "largest_shares": {"Hf6": 0.18, "Si174": 0.06, "Hf11": 0.04, "O124": 0.04}}], "included_correction_for_periodic_images_eV": 0.06, "near_atoms_angstrom": {"Si174": [-1.03, -0.31, -0.72], "Hf6": [0.98, -1.26, 1.01], "O227": [-1.56, 1.26, -0.45], "Hf1": [-0.14, 2.2, 0.7], "O200": [2.5, -0.68, -0.41], "O258": [-1.08, -0.58, -2.34], "O261": [-2.58, -0.87, -0.19], "O96": [0.45, -0.25, 2.77], "O125": [1.65, 1.89, 1.61], "O124": [-0.61, -2.56, 1.52], "O111": [-1.63, 1.45, 2.14], "O150": [1.41, 2.87, -0.6], "Hf8": [-3.29, 0.83, 0.95], "O249": [1.8, -3.02, -0.31], "O113": [2.88, -0.8, 2.11], "Hf2": [-2.52, -2.52, 0.91], "O110": [-2.79, -0.89, 2.4], "O251": [-0.65, 3.95, -0.31], "O104": [1.66, -3.01, 2.36], "O108": [-0.43, 3.69, 2.31]}}, "change of HSE06's formation energy in a cell of twice the area, eV": 0.0}, {"charge": "−2", "formation_energy_eV": {"HSE06": 16.32, "HISS": 18.28, "r²SCAN": 14.86}, "in_HSE06": {"net_spin_moment_mu_B": 0, "atoms": [{"atom": "Si174", "bonds_angstrom": {"O258": 1.647, "O227": 1.706, "O261": 1.759, "Hf6": 2.667}, "bond_angles_degrees": [85.9, 102.3, 107.0, 117.3, 118.6, 120.1], "iao_charge": 0.9, "iao_charge_in_the_clean_stack": 1.76}, {"atom": "Hf6", "bonds_angstrom": {"O96": 2.076, "O124": 2.135, "O200": 2.189, "O249": 2.36, "O104": 2.513, "O113": 2.597, "Si174": 2.667}, "iao_charge": 1.11, "iao_charge_in_the_clean_stack": 1.58}, {"atom": "Hf1", "bonds_angstrom": {"O125": 2.051, "O227": 2.053, "O251": 2.116, "O150": 2.138, "O111": 2.213, "O108": 2.314}, "iao_charge": 1.42, "iao_charge_in_the_clean_stack": 1.61}, {"atom": "Hf2", "bonds_angstrom": {"O261": 2.011, "O124": 2.02, "O112": 2.06, "O201": 2.151, "O110": 2.228, "O188": 2.293}, "iao_charge": 1.49, "iao_charge_in_the_clean_stack": 1.6}, {"atom": "O99", "bonds_angstrom": {"Hf18": 2.033, "Hf7": 2.124, "Hf11": 2.177}, "bond_angles_degrees": [103.7, 126.1, 129.9], "iao_charge": -0.79, "iao_charge_in_the_clean_stack": -0.81}], "distances_across_the_defect_angstrom": {"Si174–Hf6": 2.67, "Si174–Hf1": 2.9, "Hf6–Hf1": 3.5}, "new_bonds_angstrom": {"Hf6–Si174": 2.67}, "broken_bonds_angstrom": {"Hf2–O99": 3.17}, "largest_move_of_a_host_atom_angstrom": {"within 5 Å": 0.47, "beyond": 0.23}, "localised_orbitals": [{"eV": 1.42, "spin": "both", "filling": 1.0, "share_on_the_near_atoms": 0.89, "largest_shares": {"Si174": 0.37, "Hf6": 0.16, "O227": 0.11, "O261": 0.09}}, {"eV": 4.8, "spin": "both", "filling": 1.0, "share_on_the_near_atoms": 0.92, "largest_shares": {"Hf6": 0.27, "Si174": 0.19, "Hf1": 0.15, "Hf2": 0.06}}, {"eV": 6.27, "spin": "both", "filling": 0.0, "share_on_the_near_atoms": 0.69, "largest_shares": {"Hf6": 0.23, "Si174": 0.11, "Hf2": 0.08, "O96": 0.04}}], "included_correction_for_periodic_images_eV": 0.19, "near_atoms_angstrom": {"Si174": [-1.18, -0.26, -0.66], "Hf6": [0.77, -1.23, 0.89], "Hf1": [-0.16, 2.13, 0.63], "O227": [-1.73, 1.34, -0.43], "O200": [2.46, -0.67, -0.38], "O258": [-1.11, -0.52, -2.28], "O96": [0.43, -0.29, 2.71], "O261": [-2.83, -0.74, -0.27], "O125": [1.63, 1.86, 1.59], "O111": [-1.62, 1.45, 2.14], "O124": [-0.62, -2.71, 1.57], "O150": [1.41, 2.88, -0.62], "O249": [1.74, -3.0, -0.34], "Hf2": [-2.45, -2.41, 0.78], "Hf8": [-3.36, 0.88, 0.96], "O110": [-2.77, -0.87, 2.36], "O113": [2.98, -0.8, 2.18], "O251": [-0.65, 3.96, -0.32], "O104": [1.69, -3.04, 2.37], "O108": [-0.42, 3.7, 2.31], "O201": [-2.1, -4.38, -0.01], "Hf11": [-0.07, -3.57, 3.4], "O188": [-4.16, -3.15, -0.56], "O112": [-3.9, -3.14, 2.05], "Hf7": [-1.06, 5.46, 1.12], "O99": [-1.8, -4.76, 2.81], "Hf18": [-3.66, -4.64, 3.62]}}, "change of HSE06's formation energy in a cell of twice the area, eV": -0.05, "higher_forms_without_the_electronic_search": {"r²SCAN": [{"eV_higher": 0.42, "net_spin_moment_mu_B": 0, "new_bonds_angstrom": {"Hf1–O96": 2.21, "Hf4–O91": 2.16, "Hf5–O95": 2.26, "Hf6–Si174": 2.86}, "broken_bonds_angstrom": {"Hf4–O143": 3.0, "Hf8–O93": 2.85, "Hf9–O91": 3.25, "Hf10–O95": 3.07}}]}}], "to_add_to_HSE06's_formation_energies_eV": {"with O from orthorhombic HfO₂ that is in equilibrium with the element Hf": -5.42}, "agreement_of_the_functionals": {"formation_energies_of_one_sign": "5 of 5"}, "run_times": ["r²SCAN relaxation in our DFT code, 20 runs (260 to 261 atoms): 95 to 1,812 s each on 16 vCPUs (AMD EPYC, AMD EPYC 9755, Intel Xeon, Intel Xeon 6975P-C).", "search of the defect's forms with the learned potential PET-MAD, 2 runs (260 atoms): 438 to 504 s each on 16 vCPUs (AMD EPYC).", "r²SCAN single point with a search for lower states in our DFT code, 6 runs (260 to 261 atoms): 261 to 1,560 s each on 16 vCPUs (AMD EPYC, AMD EPYC 9755, Intel Xeon).", "r²SCAN rough single points on the proposed forms in our DFT code (260 atoms): 313 s on 16 vCPUs (Intel Xeon 6975P-C).", "relaxations with a learned potential, and not DFT, 10 runs (260 atoms): 4 to 21 s each on one shared H100.", "HSE06 relaxation in our DFT code, 2 runs (260 to 261 atoms): 481 to 1,865 s each on 32 vCPUs (AMD EPYC, AMD EPYC 9755).", "HSE06 single point with a search for lower states in our DFT code (261 atoms): 63 s on one H200.", "HSE06 relaxation in our DFT code, 11 runs (260 to 521 atoms): 20 to 159 s each on one H100.", "HSE06 single point with a search for lower states in our DFT code, 11 runs (260 atoms): 1,377 to 9,677 s each on 32 vCPUs (AMD EPYC, Intel Xeon).", "HISS single point with a search for lower states in our DFT code, 5 runs (260 atoms): 1,953 to 4,677 s each on 32 vCPUs (AMD EPYC, Intel Xeon).", "HISS single point with a search for lower states in our DFT code (261 atoms): 75 s on one H200.", "TASK single point with a search for lower states in our DFT code, 6 runs (260 to 261 atoms): 414 to 1,246 s each on 16 vCPUs (AMD EPYC, AMD EPYC 9755, Intel Xeon).", "HSE06 relaxation in our DFT code (522 atoms): 42 s on one H200."]}